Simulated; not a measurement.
{"formula": "YCoAg", "space_group": "Cmcm", "property": "magnetocrystalline anisotropy and orbital moments", "method": {"name": "r²SCAN with spin–orbit coupling, in the projected form, by second variation, summed by tetrahedra", "program": "dft", "known_error": "On 20 ferromagnetic metals in our tests, given their measured structures and orders, it had the measured easy direction for 16 and the anisotropy constant within a factor of two for 10, but another order can reverse its sign. r²SCAN has no unique form for spins that can tilt. On 60 random magnets with small cells, in the DFT code but with smearing, older PAW data and coarser k-meshes, the spin–orbit part in its multicollinear form, which we trust less, differed from the projected form's by a median of 21%, and had the other sign for 6. In the projected form, second variation came within 10% of self-consistent runs for 56 of the 58 of those that had both."}, "notes": ["The anisotropy is for 0 K, and includes the dipolar energy. We haven't tested the orbital moments against measurements.", "The remaining notes are on the crystal's structure and ground state.", "r²SCAN puts the magnetic metals Cr, Fe and Co too low in energy beside many of their compounds, so one that has been made can seem unstable, most of all where that element is among its competing phases.", "r²SCAN can give a metal moments that are too large, or that the real one lacks, and can choose the wrong order."], "values": {"anisotropy_constant_MJ_per_m3": 0.073, "anisotropy_energy_meV_per_magnetic_atom": 0.027, "easy_axis": "[1 0 0]", "hard_axis": "[−0.07 1 0]", "direction_is_clear_of_the_k_point_error": true, "orbital_moments_μB": {"spins along [1 0 0]": {"Co": 0.058}, "spins along c": {"Co": 0.064}}}, "structure": {"cell": {"a": 3.839, "b": 16.215, "c": 3.788}, "sites": [["Y", "4c", 0, 0.102, 0.25], ["Co", "4c", 0, 0.4661, 0.25], ["Ag", "4c", 0, 0.2932, 0.25]], "relaxed_in": "r²SCAN", "starting_structure": "a calculated one from the Alexandria database"}, "ground_state": {"method": "r²SCAN", "program": "dft", "energy_above_hull_meV_per_atom": 76, "magnetic_order": "antiferromagnetic"}, "notes_on_the_results": {"notes": ["In the calculated order, spins are parallel out to 3.79 Å, and opposed in all of the Co–Co pairs at 3.84 Å and in all at 4.42 Å. The real crystal's pattern can be another.", "Spin–orbit coupling is added to the collinear state by second variation. In r²SCAN the spin moments within atomic spheres are Co ±1.55 μB.", "The easiest direction is [1 0 0]. Spins along c cost 0.0269 meV per magnetic atom more, and along [−0.07 1 0], the hardest, 0.0882. The barrier between the first two is K = 0.073 MJ/m³, to within about 0.016 from the k-points and how they are summed. The order has less symmetry than the crystal, and this is for the domain whose spins are reversed by the shortest step along [1 −1 0] and kept by that along [110].", "In meV per magnetic atom, the energy along c less that along [1 0 0] is made of +0.057 from spin–orbit coupling in second variation with smearing, +0.004 from removing the smearing and −0.034 from the dipolar fields between the atoms (without a sample's shape). Half the change in each element's spin–orbit energy is Y +0.013, Co −0.015, Ag +0.057. That splits what two elements cause together equally between them, and would add up to the first part if second order were exact.", "Orbital moments are means over a site's atoms, projected on orthogonalised (Löwdin) atomic orbitals, in second variation, and positive where parallel to the atom's spin.", "The dipolar part is summed over the spin density of the run without spin–orbit coupling. It leaves out each atom's field on itself, taking an atom to be all the points that lie nearest to it. With touching spheres as the atoms, it would be −0.036 meV per magnetic atom, in place of −0.034.", "In its projected form, r²SCAN sees the spin density only along the direction that is being tested, so a tilt of the spins away from that direction has no exchange field.", "The finest k-mesh has 1,440 points. The directions' energies are summed on it by tetrahedra, which have no smearing but converge more slowly with the k-mesh. The density, the spin and orbital moments and the elements' shares have a Gaussian smearing of 0.1 eV. The PAW data and the cutoff, of 561 eV, are the defaults of the DFT code."]}, "run_times": {"this_property": ["r²SCAN single point (12 atoms, 180 k-points, spin-polarised): 31 s on 8 vCPUs (Intel Xeon).", "NumPy and SciPy, dipolar sum over the spin density: 4 s on 8 vCPUs (Intel Xeon).", "r²SCAN single point with force-theorem magnetic anisotropy, continued from the converged state (12 atoms, 180 k-points, 1,440-point k-mesh for the non-self-consistent bands, spin-polarised): 10 min on 8 vCPUs (Intel Xeon).", "Together these used 85 vCPU-minutes."]}}